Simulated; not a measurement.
{"formula": "LiF", "space_group": "Fm-3m", "property": "relaxed structure and ground state", "method": {"name": "revPBE", "program": "dft", "in_general": "The crystal is relaxed with density functional theory in a plane-wave PAW code, using revPBE, a GGA functional, with spin. DFT starts from a learned potential's guess (PET-MAD or PET-OMat) where that lies near the starting structure, and from the starting structure too where the guess goes far. A few collinear magnetic orders are tried wherever a moment survives, and the relaxation keeps the starting symmetry unless such an order lowers it. All this is at 0 K, for perfectly ordered crystals, without zero-point energy, spin–orbit coupling, a Hubbard U or long-range dispersion forces."}, "values": {"volume_Å3_per_atom": 8.89, "density_g_per_cm3": 2.42, "formation_energy_eV_per_atom": -2.833, "band_gap_eV": 8.58, "least_direct_gap_eV": 8.58, "magnetic_order": "none"}, "structure": {"cell": {"a": 4.144}, "sites": [["Li", "4a", 0, 0, 0], ["F", "4b", 0.5, 0.5, 0.5]], "relaxed_in": "revPBE", "starting_structure": "a measured one from the Crystallography Open Database", "before_relaxation": {"space_group": "Fm-3m", "cell": {"a": 4.028}, "sites": [["Li", "4a", 0, 0, 0], ["F", "4b", 0.5, 0.5, 0.5]]}}, "measured": ["Measured at an unlisted temperature: a = 4.028 Å (Ott, Zeitschrift für Kristallographie, 1926; COD 1010990). Cells that old were often given in kX units, and so may be 0.2% too short. The relaxed volume is 8.9% larger."], "notes_on_the_results": {"notes": ["Relaxed LiF: space group Fm-3m, 2 atoms in the primitive cell, 8.89 Å³ per atom, 2.42 g/cm³", "Neighbours: Li has 6 F at 2.07 Å [LiF₆ octahedron]. F has 6 Li at 2.07 Å. The shortest Li–Li distance is 2.93 Å.", "Formation energy: −2.833 eV per atom, from bcc Li (space group Im-3m) and F₂ molecules.", "Magnetism: no moments survive from a start with parallel spins.", "Band gap (revPBE): 8.58 eV, direct, at Γ."]}, "run_times": {"this_calculation": ["revPBE single point, 2 runs (2 atoms): 1 s (8×8×8 k-mesh, spin-polarised) and 1 s (13×13×13 k-mesh) on 4 vCPUs (Intel Xeon).", "revPBE relaxation (2 atoms, 8×8×8 k-mesh, 5 steps): 3 s on 4 vCPUs (Intel Xeon).", "revPBE single point with band energies, 2 runs (2 atoms, 8×8×8 k-mesh): 1 s (bands at 108 k-points) and 1 s (bands at 9 k-points) on 4 vCPUs (Intel Xeon).", "Together these used 28 vCPU-seconds."]}}